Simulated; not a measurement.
{"formula": "NdPS", "space_group": "Pnma", "property": "phonon spectrum", "method": {"name": "harmonic phonons by finite displacements in r²SCAN", "program": "Our DFT code for the forces and phonopy 4.13 for the interpolation, with our own scripts for the force constants and sums", "known_error": "In our tests of r²SCAN on insulators without moments, the highest optical frequency at Γ, without any longitudinal shift, was typically 1.3% from the measured one (91 crystals) and the entropy at 298 K 1.2% (62), with nine in ten within about 6 and 4%, but one soft polar mode was 30% too low."}, "notes": ["The force constants are from frozen waves at 8 distinct wavevectors, on a superlattice that is at least 11 Å across.", "The LO–TO splitting is from Born charges and ε∞ found by perturbation theory in our DFT code with r²SCAN.", "The sums over the modes are given whether or not the crystal survives to each temperature, and leave out anharmonicity and thermal expansion.", "The sums also lack the part of the 4f electrons that are held in the core.", "An instability between the calculated wavevectors could be missed, as could a weak one to a uniform strain.", "The Debye temperature is that of a Debye spectrum with the same mean frequency, and can lie far from the usual one, which rests on the sound waves.", "The dispersion's lines are in the reciprocal axes of the conventional cell, and run from Γ up to the wave that doubles the primitive cell. A point with * is interpolated, which is least sure for the lowest branches, and can make a real mode imaginary. At ζ = 0 the longitudinal modes have their shift for that direction.", "Wavevectors q are in the reciprocal axes of the conventional cell.", "Our tests of these vibrations against measurement had no crystal with a partly filled 4f shell in the core.", "The remaining notes are on the crystal's structure and ground state.", "Nd is calculated as trivalent, with its 4f electrons held in the core, so their moment and levels are left out. Its PAW file is pslibrary's, regenerated with an added f projector that was set by agreement with VASP."], "caution": "The crystal's structure or ground state is in some doubt; see the notes after the results.", "structure": {"cell": {"a": 5.586, "b": 5.517, "c": 17.196}, "sites": [["Nd", "4c", 0.0164, 0.25, 0.148], ["Nd", "4c", 0.483, 0.25, 0.8626], ["P", "8d", 0.1949, 0.5451, 0.9972], ["S", "4c", 0.0124, 0.25, 0.3175], ["S", "4c", 0.4844, 0.25, 0.6894]], "relaxed_in": "r²SCAN", "starting_structure": "a calculated one from the Materials Project"}, "values": {"has_imaginary_modes": false, "highest_frequency_cm-1": 434, "optical_frequencies_at_gamma_cm-1": [45, 45, 54, 56, 73, 75, 86, 89, 91, 92, 94, 102, 110, 110, 115, 116, 117, 118, 121, 121, 122, 124, 127, 127, 139, 160, 161, 199, 199, 206, 221, 225, 227, 228, 230, 231, 234, 235, 236, 236, 237, 238, 243, 243, 243, 246, 246, 248, 248, 248, 248, 249, 254, 258, 270, 270, 271, 276, 278, 287, 288, 359, 359, 386, 386, 410, 410, 434, 434], "frequencies_at_zone_boundary_cm-1": {"q = (0, 0, 1/2)": [26, 26, 26, 26, 50, 50, 68, 68, 68, 68, 90, 90, 92, 92, 111, 111, 116, 116, 117, 117, 118, 118, 125, 125, 126, 126, 128, 128, 160, 160, 199, 199, 223, 223, 228, 228, 229, 229, 234, 234, 237, 237, 239, 239, 240, 240, 245, 245, 245, 245, 248, 248, 250, 250, 255, 255, 270, 270, 270, 270, 277, 277, 287, 287, 359, 359, 386, 386, 410, 410, 434, 434], "q = (1/2, 0, 1/2)": [67, 67, 76, 76, 77, 77, 90, 90, 95, 95, 98, 98, 105, 105, 110, 110, 111, 111, 122, 122, 128, 128, 134, 134, 144, 144, 150, 150, 197, 197, 199, 199, 208, 208, 221, 221, 222, 222, 226, 226, 232, 232, 233, 233, 241, 241, 242, 242, 248, 248, 250, 250, 258, 258, 260, 260, 279, 279, 280, 280, 289, 289, 295, 295, 359, 359, 385, 385, 416, 416, 433, 433], "q = (1/2, 0, 0)": [68, 68, 76, 76, 82, 82, 88, 88, 91, 91, 98, 98, 105, 105, 111, 111, 112, 112, 122, 122, 128, 128, 135, 135, 141, 141, 152, 152, 197, 197, 199, 199, 209, 209, 221, 221, 222, 222, 228, 228, 230, 230, 233, 233, 240, 240, 242, 242, 248, 248, 251, 251, 258, 258, 261, 261, 279, 279, 280, 280, 289, 289, 295, 295, 359, 359, 385, 385, 416, 416, 433, 433], "q = (0, 1/2, 0)": [68, 68, 84, 84, 88, 88, 88, 88, 90, 90, 96, 96, 106, 106, 111, 111, 135, 135, 136, 136, 136, 136, 142, 142, 144, 144, 145, 145, 198, 198, 198, 198, 199, 199, 212, 212, 213, 213, 220, 220, 225, 225, 226, 226, 236, 236, 242, 242, 246, 246, 252, 252, 252, 252, 273, 273, 278, 278, 285, 285, 290, 290, 300, 300, 390, 390, 391, 391, 421, 421, 422, 422], "q = (0, 1/2, 1/2)": [73, 73, 77, 77, 86, 86, 87, 87, 96, 96, 98, 98, 105, 105, 108, 108, 135, 135, 136, 136, 138, 138, 141, 141, 142, 142, 145, 145, 197, 197, 199, 199, 199, 199, 213, 213, 213, 213, 219, 219, 221, 221, 232, 232, 235, 235, 244, 244, 246, 246, 248, 248, 254, 254, 273, 273, 278, 278, 285, 285, 291, 291, 300, 300, 390, 390, 390, 390, 421, 421, 422, 422], "q = (1/2, 1/2, 0)": [85, 85, 85, 85, 98, 98, 98, 98, 98, 98, 98, 98, 104, 104, 104, 104, 157, 157, 157, 157, 163, 163, 163, 163, 168, 168, 168, 168, 192, 192, 192, 192, 207, 207, 207, 207, 220, 220, 220, 220, 225, 225, 225, 225, 234, 234, 234, 234, 251, 251, 251, 251, 264, 264, 264, 264, 289, 289, 289, 289, 309, 309, 309, 309, 388, 388, 388, 388, 424, 424, 424, 424], "q = (1/2, 1/2, 1/2)": [85, 85, 85, 85, 98, 98, 98, 98, 98, 98, 98, 98, 104, 104, 104, 104, 157, 157, 157, 157, 164, 164, 164, 164, 168, 168, 168, 168, 192, 192, 192, 192, 207, 207, 207, 207, 218, 218, 218, 218, 227, 227, 227, 227, 234, 234, 234, 234, 251, 251, 251, 251, 264, 264, 264, 264, 289, 289, 289, 289, 309, 309, 309, 309, 388, 388, 388, 388, 424, 424, 424, 424]}, "dispersion_cm-1": {"(ζ, 0, 0)": {"ζ = 0": [0, 0, 0, 45, 45, 54, 56, 73, 75, 86, 89, 91, 92, 94, 102, 111, 111, 115, 116, 118, 118, 121, 121, 122, 127, 127, 128, 139, 160, 161, 199, 206, 220, 221, 225, 227, 228, 229, 231, 234, 235, 236, 237, 237, 239, 243, 243, 243, 246, 248, 248, 248, 248, 249, 251, 258, 270, 270, 271, 276, 278, 284, 287, 288, 359, 359, 386, 386, 410, 410, 434, 434], "ζ = 1/4*": [38, 43, 62, 68, 71, 73, 77, 83, 85, 89, 91, 97, 100, 107, 108, 108, 110, 111, 114, 117, 121, 123, 129, 132, 133, 137, 138, 143, 179, 180, 197, 203, 211, 220, 221, 221, 223, 227, 231, 232, 233, 235, 235, 237, 239, 240, 242, 243, 246, 247, 247, 248, 249, 255, 260, 263, 273, 273, 277, 284, 285, 286, 288, 290, 360, 360, 385, 385, 413, 413, 434, 434], "ζ = 1/2": [68, 68, 76, 76, 82, 82, 88, 88, 91, 91, 98, 98, 105, 105, 111, 111, 112, 112, 122, 122, 128, 128, 135, 135, 141, 141, 152, 152, 197, 197, 199, 199, 209, 209, 221, 221, 222, 222, 228, 228, 230, 230, 233, 233, 240, 240, 242, 242, 248, 248, 251, 251, 258, 258, 261, 261, 279, 279, 280, 280, 289, 289, 295, 295, 359, 359, 385, 385, 416, 416, 433, 433]}, "(0, ζ, 0)": {"ζ = 0": [0, 0, 0, 45, 45, 54, 56, 73, 75, 86, 89, 91, 92, 94, 102, 110, 115, 116, 117, 117, 118, 121, 121, 123, 124, 127, 127, 139, 160, 161, 199, 199, 206, 221, 226, 227, 228, 229, 231, 234, 236, 237, 237, 238, 243, 243, 243, 246, 246, 248, 248, 248, 248, 249, 254, 258, 270, 270, 271, 276, 277, 278, 287, 294, 359, 359, 386, 386, 410, 410, 434, 434], "ζ = 1/4*": [39, 47, 62, 71, 73, 78, 83, 85, 89, 90, 91, 94, 105, 107, 108, 112, 114, 114, 119, 128, 129, 129, 129, 133, 135, 137, 138, 140, 171, 172, 199, 199, 204, 205, 217, 218, 221, 222, 227, 230, 232, 232, 234, 234, 238, 242, 242, 242, 244, 247, 248, 250, 251, 256, 262, 265, 274, 275, 276, 282, 283, 289, 293, 298, 373, 373, 389, 389, 413, 413, 431, 431], "ζ = 1/2": [68, 68, 84, 84, 88, 88, 88, 88, 90, 90, 96, 96, 106, 106, 111, 111, 135, 135, 136, 136, 136, 136, 142, 142, 144, 144, 145, 145, 198, 198, 198, 198, 199, 199, 212, 212, 213, 213, 220, 220, 225, 225, 226, 226, 236, 236, 242, 242, 246, 246, 252, 252, 252, 252, 273, 273, 278, 278, 285, 285, 290, 290, 300, 300, 390, 390, 391, 391, 421, 421, 422, 422]}, "(0, 0, ζ)": {"ζ = 0": [0, 0, 0, 45, 45, 54, 56, 73, 75, 86, 89, 91, 92, 94, 102, 111, 111, 115, 116, 117, 119, 121, 121, 122, 124, 127, 127, 139, 160, 161, 199, 199, 221, 225, 227, 228, 229, 229, 234, 235, 236, 237, 237, 238, 241, 243, 243, 246, 246, 246, 248, 248, 248, 249, 254, 258, 268, 270, 270, 271, 276, 278, 287, 288, 359, 359, 386, 386, 410, 410, 434, 434], "ζ = 1/4*": [13, 13, 25, 38, 38, 60, 62, 70, 73, 74, 89, 91, 92, 92, 111, 111, 113, 115, 116, 117, 119, 119, 120, 124, 125, 126, 127, 136, 160, 161, 199, 199, 222, 225, 228, 228, 229, 229, 234, 235, 237, 237, 237, 239, 241, 242, 244, 245, 245, 247, 248, 248, 248, 250, 253, 257, 269, 270, 270, 271, 277, 278, 287, 288, 359, 359, 386, 386, 410, 410, 434, 434], "ζ = 1/2": [26, 26, 26, 26, 50, 50, 68, 68, 68, 68, 90, 90, 92, 92, 111, 111, 116, 116, 117, 117, 118, 118, 125, 125, 126, 126, 128, 128, 160, 160, 199, 199, 223, 223, 228, 228, 229, 229, 234, 234, 237, 237, 239, 239, 240, 240, 245, 245, 245, 245, 248, 248, 250, 250, 255, 255, 270, 270, 270, 270, 277, 277, 287, 287, 359, 359, 386, 386, 410, 410, 434, 434]}}, "density_of_states": {"bin_width_cm-1": 25, "percent_of_modes": [0, 1, 3, 12, 10, 9, 4, 5, 10, 16, 8, 9, 2, 0, 2, 4, 3, 2]}, "mean_frequency_cm-1": 208, "mean_frequency_by_element_cm-1": {"Nd": 118, "P": 266, "S": 242}, "debye_temperature_of_the_mean_frequency_K": 400, "widest_gap_cm-1": 50, "branch_groups": [{"branches": 64, "range_cm-1": [0, 309], "kinetic_energy_percent": {"Nd": 37, "S": 37, "P": 25}}, {"branches": 4, "range_cm-1": [359, 392], "kinetic_energy_percent": {"P": 100}}, {"branches": 4, "range_cm-1": [410, 434], "kinetic_energy_percent": {"P": 100}}], "zero_point_energy_meV_per_atom": 38.8, "vibrational_free_energy_meV_per_atom": {"50 K": 38, "100 K": 36, "200 K": 20, "298 K": -5, "600 K": -125, "1000 K": -342}, "vibrational_entropy_J_per_K_mol_atoms": {"50 K": 2.4, "100 K": 8.6, "200 K": 20.5, "298 K": 29.1, "600 K": 45.6, "1000 K": 58.2}, "isochoric_heat_capacity_J_per_K_mol_atoms": {"50 K": 5.3, "100 K": 13.2, "200 K": 20.3, "298 K": 22.6, "600 K": 24.3, "1000 K": 24.7}, "isochoric_specific_heat_at_298_K_J_per_g_K": 0.328, "mean_on_site_force_constant_N_per_m": {"Nd": 136, "P": 150, "S": 115}, "rms_displacement_along_one_axis_at_298_K_Å": {"Nd": 0.075, "P": 0.085, "S": 0.079}, "rms_displacement_along_one_axis_at_0_K_Å": {"Nd": 0.034, "P": 0.05, "S": 0.049}, "rms_displacement_by_axis_at_298_K_Å": {"Nd": {"a": 0.072, "b": 0.07, "c": 0.083}, "P": {"a": 0.086, "b": 0.084, "c": 0.085}, "S": {"a": 0.078, "b": 0.074, "c": 0.084}}}, "ground_state": {"method": "r²SCAN", "program": "our DFT code", "energy_above_hull_meV_per_atom": 0, "magnetic_order_without_4f_moments": "none"}, "notes_on_the_results": {"notes": ["The optical frequencies at Γ are without the shift of the longitudinal modes, which takes none above the highest.", "The zone's boundary is listed only where a wave doubles the cell. The softest mode there has 72% of its kinetic energy on Nd, 15% on S and 13% on P, and moves the atoms mostly along a.", "The remaining notes are on the crystal's structure and ground state.", "Learned potentials relaxed some other structures of this formula and put them higher, and DFT didn't calculate them, so one may still be lower.", "In r²SCAN, a gap as narrow as this crystal's is often half the real one, or less."]}, "run_times": {"this_property": ["Our DFT code, r²SCAN single point, 94 runs: from 25 s (24 atoms, 96 k-points) to 2.5 min (48 atoms, 48 k-points) on 16 vCPUs, summing to 2.4 h.", "Our DFT code, r²SCAN DFPT permittivity and Born charges with their ground state (24 atoms, 50 k-points, 6×6×6 k-mesh for the field's response in a reduced basis): 6.4 min on 16 vCPUs (AMD EPYC).", "phonopy, phonon spectrum and thermal properties from given force constants (24 atoms): 4 s on 4 vCPUs (AMD EPYC).", "phonopy, phonon density of states from given force constants (24 atoms): 3 s on 4 vCPUs (AMD EPYC).", "phonopy, phonon dispersion from given force constants (24 atoms): 2 s on 4 vCPUs (AMD EPYC).", "Together these used 39 vCPU-hours."]}}